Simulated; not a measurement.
{"material": "amorphous SiO₂/largely crystalline HfO₂ with an oxide layer of 75% Gd and 25% Sr", "family": "dipole layers between amorphous silica and largely crystalline hafnia", "design": {"dopant": "Sr", "codopant": "Gd", "share": 75}, "added_cations_1e14_per_cm2": {"Gd": 5.44, "Sr": 1.81}, "method": "Learned potentials made this structure. NEP89 quenched the two films, and PET-MAD relaxed them, and then, with every mass set to 25 u, melted the middle of the stack at 5000 K, held it at 3200 K for 4.5 ps, cooled it to 1400 K in 9 ps and then to 100 K, and relaxed it. r²SCAN in VASP at 420 eV (PAW, Γ point, dipole correction) then relaxed it for up to 12 steps, towards 0.12 eV/Å. Atoms tagged 0 stayed where the potentials put them, and those tagged 2 moved as one body. A threshold shift is the vacuum step of a blank, which is the same stack with a layer of HfO₂, less this stack's. The learned potential is poor for open 4f shells, so it melted Y in place of Gd, and only the DFT relaxation tells the two apart. There Gd is trivalent, with its 4f electrons held in the core, so their levels are left out of the gap. Our DFT code has no PAW file of Eu, Gd or Yb with 4f in the core, so VASP calculated these cells. The undoped ones are our DFT code's.", "check_against_measurements": "This method missed its check: for six elements, differences between mean shifts were 0.32 V off, where 0.25 was allowed and predicting no change gives 0.44. That supports a large change's direction, and not its size. The other quantities are unchecked. Measured with Gd alone, in other stacks: about −0.35 V from a cap of unknown dose, though +0.11 V without the gate's silicon overlayer (Caraveo-Frescas et al., Applied Physics Letters, 2012). Measured with Sr alone, in other stacks: the most negative of five caps of unknown dose (Kirsch et al., Applied Physics Letters, 2008), whose shifts were 0.25 to 0.6 V in size (Sivasubramani et al., VLSI Symposium 2007).", "limits": "There is no silicon channel, gate metal or fixed charge, and the layer was put at the interface by hand. The potentials have no explicit long-range electrostatics. PET-MAD's energies favour large dipoles more than r²SCAN's do, so it probably exaggerates differences between layers. The slab's free faces can set its gap. The melt's height is fixed by an assumed volume for each oxide, which the added thickness mostly repeats.", "note": "This is one small glass. Its step scatters from glass to glass by 0.6 to 1.2 V, depending on the layer, so only the mean of many is a prediction. A state's shares are of its weight inside VASP's PAW spheres, and another division would give other shares.", "zero_of_the_shifts": "The blank only adds HfO₂ to HfO₂, which should shift nothing, yet its vacuum step lies 0.26 ± 0.05 V from that of the stack with no layer, for an unknown cause. So the zero of these shifts is unsure by about that much, and those from the blank were mostly more negative than the measured ones.", "threshold_shift_of_all_cells_V": {"mean": -0.618, "standard_error": 0.074, "cells": 128, "mean_from_the_stack_with_no_layer": -0.353}, "r2SCAN": {"vacuum_step_hafnia_less_silica_eV": -0.785, "slab_gap_eV": 4.19, "highest_filled_state_shares": {"O": 0.94, "Si": 0.0, "Hf": 0.03, "Gd": 0.02, "Sr": 0.0}, "lowest_empty_state_shares": {"O": 0.15, "Si": 0.0, "Hf": 0.85, "Gd": 0.01, "Sr": 0.0}, "threshold_shift_V": -0.554, "largest_force_left_eV_per_angstrom": 0.201, "dopants": {"Gd": {"effective_coordination_number": 5.08, "oxygen_bond_angstrom": 2.267, "share_of_its_oxygens_on_Si": 0.59, "share_of_its_oxygens_on_Hf": 0.44}, "Sr": {"effective_coordination_number": 5.73, "oxygen_bond_angstrom": 2.589, "share_of_its_oxygens_on_Si": 0.77, "share_of_its_oxygens_on_Hf": 0.31}}, "Si_O_Si_bridges": 40, "oxygens_on_one_Si": 16, "O_O_bonds": 0}, "structure_from_the_learned_potentials": {"cell_angstrom": [10.5, 10.5, 30.0], "elements": "O Si O O O O Si O O O Si O O O Si O O Si O Si O Si O O O Si O Si Si O Si Si O O O O Si O O O O O Si O O O O O Si Si Si Si O O O O O O O O Si O O Si Si Si O O Si O Si O Hf O O O Hf Hf Hf O O O Hf Hf O O O Hf Hf O O Hf O O O O Hf O O Hf Hf Hf O O O O O O Hf O Hf O O O O O Hf O Hf Hf O Hf O Hf O O O O O O Hf O Hf O O O O O Hf Hf O O O O Gd O O O Gd O O O Gd Gd O O Gd O Sr O Sr O Gd", "tags": "1010111101100101101110101000101111011100001000010010101001000001011011002222222111221221121211111221122211222111212121212121212122112212121112111111111111111111111", "positions_angstrom": [[6.874, 0.366, 11.76], [9.276, 6.598, 9.152], [1.111, 10.131, 10.224], [2.996, 5.014, 5.435], [7.333, 2.81, 11.076], [7.334, 7.841, 12.333], [0.658, 3.883, 12.775], [8.84, 0.564, 13.394], [1.563, 6.036, 7.166], [8.914, 6.488, 10.733], [10.332, 10.354, 11.259], [9.256, 2.443, 7.72], [2.486, 1.594, 9.159], [4.858, 8.297, 13.874], [8.118, 1.306, 7.608], [9.714, 8.875, 11.382], [3.799, 5.984, 12.082], [5.619, 5.34, 8.706], [0.646, 0.305, 12.605], [2.602, 0.28, 10.08], [6.68, 2.199, 13.555], [3.418, 9.474, 7.689], [2.254, 1.435, 14.18], [8.483, 7.932, 8.634], [2.33, 7.502, 14.575], [4.455, 5.193, 6.138], [5.246, 6.572, 5.776], [1.819, 4.564, 6.502], [3.401, 8.719, 14.466], [4.248, 5.209, 7.796], [2.265, 0.524, 12.883], [1.324, 3.812, 10.44], [9.995, 3.311, 13.709], [0.5, 4.91, 11.397], [0.328, 7.123, 9.098], [6.966, 4.645, 12.998], [7.264, 0.592, 13.408], [2.869, 4.282, 10.244], [0.644, 3.569, 9.007], [4.739, 2.2, 7.852], [10.146, 8.079, 6.724], [4.772, 8.794, 7.113], [8.845, 7.61, 11.973], [6.522, 4.073, 8.187], [7.016, 1.912, 6.575], [3.622, 9.763, 9.292], [6.17, 6.789, 8.234], [3.126, 0.763, 11.524], [5.922, 2.996, 7.096], [5.887, 7.631, 6.86], [7.679, 1.273, 10.631], [8.675, 8.676, 7.208], [1.249, 2.734, 11.686], [8.685, 10.321, 7.257], [9.279, 0.912, 10.647], [0.257, 4.085, 6.399], [2.465, 3.141, 7.024], [9.772, 7.262, 13.326], [2.119, 8.528, 7.542], [7.323, 1.287, 9.023], [10.026, 3.853, 7.853], [3.101, 0.407, 6.956], [5.366, 3.873, 5.836], [4.119, 4.708, 11.18], [0.922, 7.451, 7.605], [6.417, 3.282, 12.329], [4.829, 3.459, 11.962], [9.201, 5.213, 8.253], [5.101, 4.965, 16.227], [5.37, 5.278, 10.27], [3.167, 1.871, 7.704], [7.318, 8.254, 6.37], [9.645, 2.382, 23.035], [8.29, 9.386, 24.496], [3.039, 5.881, 24.506], [8.29, 5.881, 24.497], [9.658, 5.88, 23.029], [6.988, 4.129, 24.135], [9.658, 9.383, 23.027], [4.733, 5.972, 14.985], [1.094, 7.968, 19.607], [9.922, 3.96, 18.776], [1.743, 7.631, 24.136], [6.995, 7.632, 24.127], [2.109, 5.599, 19.638], [8.231, 0.646, 22.545], [5.84, 2.384, 24.564], [0.272, 1.977, 18.59], [8.351, 7.542, 20.279], [2.982, 4.124, 22.555], [5.565, 6.14, 17.314], [1.735, 0.634, 24.143], [7.279, 5.532, 19.941], [4.071, 7.707, 18.84], [9.621, 5.932, 20.876], [6.386, 7.946, 19.966], [5.222, 9.412, 19.117], [0.588, 2.382, 24.565], [5.51, 4.129, 22.751], [5.59, 2.163, 19.196], [3.171, 4.118, 20.388], [4.406, 5.882, 23.033], [0.262, 4.129, 22.752], [5.85, 5.887, 24.555], [1.012, 0.409, 19.635], [9.615, 2.283, 20.911], [2.994, 7.634, 22.551], [5.509, 0.636, 22.751], [4.393, 2.383, 23.042], [4.216, 2.282, 20.931], [2.738, 0.773, 20.385], [4.262, 5.937, 20.949], [5.851, 9.38, 24.557], [4.014, 0.659, 18.785], [5.52, 7.633, 22.739], [7.265, 2.694, 20.058], [6.988, 0.634, 24.134], [8.648, 1.961, 15.838], [4.405, 9.383, 23.035], [7.684, 0.447, 16.704], [3.031, 2.385, 24.524], [2.74, 7.523, 20.362], [8.232, 4.123, 22.547], [8.684, 4.113, 20.352], [0.598, 5.885, 24.56], [8.948, 7.41, 18.471], [3.039, 9.385, 24.507], [1.987, 2.707, 19.644], [0.262, 0.636, 22.752], [2.98, 0.645, 22.556], [5.514, 6.12, 19.305], [6.43, 9.388, 17.498], [1.737, 4.129, 24.142], [8.282, 2.384, 24.515], [3.68, 4.209, 16.518], [0.272, 7.632, 22.742], [3.76, 9.45, 15.847], [8.245, 7.634, 22.542], [8.338, 0.71, 20.381], [9.474, 7.68, 15.348], [9.071, 9.391, 20.859], [0.598, 9.379, 24.558], [0.997, 1.747, 16.822], [0.276, 6.382, 16.291], [5.829, 8.084, 15.89], [6.336, 4.007, 15.999], [2.685, 9.495, 13.225], [6.396, 0.311, 20.021], [0.222, 6.234, 18.569], [4.795, 4.098, 19.142], [6.724, 10.391, 14.794], [9.382, 9.612, 15.832], [10.412, 1.111, 14.814], [5.767, 6.564, 12.999], [8.92, 0.877, 18.441], [7.666, 7.031, 15.289], [8.018, 3.745, 14.827], [6.176, 1.608, 17.403], [3.495, 1.473, 16.308], [1.698, 4.73, 13.643], [1.602, 7.116, 12.212], [3.792, 9.43, 20.815], [2.289, 5.581, 15.451]]}, "structure_after_r2SCAN": {"cell_angstrom": [10.5, 10.5, 30.0], "elements": "O Si O O O O Si O O O Si O O O Si O O Si O Si O Si O O O Si O Si Si O Si Si O O O O Si O O O O O Si O O O O O Si Si Si Si O O O O O O O O Si O O Si Si Si O O Si O Si O Hf O O O Hf Hf Hf O O O Hf Hf O O O Hf Hf O O Hf O O O O Hf O O Hf Hf Hf O O O O O O Hf O Hf O O O O O Hf O Hf Hf O Hf O Hf O O O O O O Hf O Hf O O O O O Hf Hf O O O O Gd O O O Gd O O O Gd Gd O O Gd O Sr O Sr O Gd", "tags": "1010111101100101101110101000101111011100001000010010101001000001011011002222222111221221121211111221122211222111212121212121212122112212121112111111111111111111111", "positions_angstrom": [[6.834, 0.317, 11.698], [9.276, 6.598, 9.152], [1.1, 10.114, 10.198], [2.996, 5.014, 5.435], [7.364, 2.772, 11.076], [7.314, 7.814, 12.306], [0.636, 3.738, 12.747], [8.811, 0.361, 13.309], [1.563, 6.036, 7.166], [8.902, 6.443, 10.721], [10.319, 10.288, 11.248], [9.256, 2.443, 7.72], [2.486, 1.594, 9.159], [4.84, 8.126, 13.885], [8.118, 1.306, 7.608], [9.732, 8.793, 11.354], [3.716, 5.94, 12.004], [5.619, 5.34, 8.706], [0.658, 0.183, 12.596], [2.587, 0.268, 10.076], [6.717, 2.111, 13.528], [3.418, 9.474, 7.689], [2.242, 1.349, 14.16], [8.483, 7.932, 8.634], [2.286, 7.392, 14.535], [4.455, 5.193, 6.138], [5.246, 6.572, 5.776], [1.819, 4.564, 6.502], [3.385, 8.588, 14.454], [4.248, 5.209, 7.796], [2.272, 0.425, 12.878], [1.333, 3.728, 10.434], [9.963, 3.147, 13.653], [0.512, 4.817, 11.402], [0.328, 7.123, 9.098], [7.065, 4.578, 13.029], [7.235, 0.498, 13.351], [2.892, 4.143, 10.229], [0.644, 3.569, 9.007], [4.739, 2.2, 7.852], [10.146, 8.079, 6.724], [4.772, 8.794, 7.113], [8.824, 7.567, 11.958], [6.522, 4.073, 8.187], [7.016, 1.912, 6.575], [3.622, 9.763, 9.292], [6.17, 6.789, 8.234], [3.125, 0.712, 11.524], [5.922, 2.996, 7.096], [5.887, 7.631, 6.86], [7.678, 1.234, 10.621], [8.675, 8.676, 7.208], [1.211, 2.61, 11.631], [8.685, 10.321, 7.257], [9.27, 0.841, 10.622], [0.257, 4.085, 6.399], [2.465, 3.141, 7.024], [9.733, 7.179, 13.305], [2.119, 8.528, 7.542], [7.323, 1.287, 9.023], [10.026, 3.853, 7.853], [3.101, 0.407, 6.956], [5.366, 3.873, 5.836], [4.107, 4.64, 11.167], [0.922, 7.451, 7.605], [6.483, 3.232, 12.357], [4.89, 3.475, 12.007], [9.201, 5.213, 8.253], [5.036, 4.7, 16.126], [5.359, 5.252, 10.268], [3.167, 1.871, 7.704], [7.318, 8.254, 6.37], [9.447, 2.124, 22.902], [8.092, 9.128, 24.362], [2.841, 5.624, 24.372], [8.091, 5.623, 24.363], [9.459, 5.623, 22.895], [6.79, 3.871, 24.001], [9.459, 9.125, 22.893], [4.699, 5.728, 14.89], [0.958, 7.726, 19.493], [9.714, 3.703, 18.668], [1.545, 7.373, 24.002], [6.796, 7.374, 23.993], [1.964, 5.351, 19.538], [8.033, 0.388, 22.412], [5.642, 2.126, 24.43], [0.106, 1.738, 18.542], [8.164, 7.29, 20.173], [2.783, 3.866, 22.421], [5.482, 5.866, 17.236], [1.537, 0.376, 24.009], [7.11, 5.278, 19.837], [3.935, 7.451, 18.708], [9.436, 5.676, 20.754], [6.218, 7.69, 19.838], [5.066, 9.172, 19.009], [0.389, 2.124, 24.431], [5.312, 3.871, 22.617], [5.427, 1.912, 19.132], [3.007, 3.864, 20.279], [4.207, 5.624, 22.899], [0.063, 3.871, 22.619], [5.651, 5.629, 24.422], [0.846, 0.161, 19.556], [9.443, 2.029, 20.788], [2.796, 7.376, 22.417], [5.311, 0.378, 22.617], [4.195, 2.125, 22.908], [4.041, 2.032, 20.821], [2.573, 0.519, 20.276], [4.096, 5.682, 20.834], [5.652, 9.122, 24.423], [3.868, 0.416, 18.698], [5.322, 7.376, 22.605], [7.092, 2.43, 19.99], [6.79, 0.377, 24.0], [8.554, 1.822, 15.784], [4.206, 9.126, 22.901], [7.544, 0.304, 16.605], [2.833, 2.127, 24.39], [2.597, 7.274, 20.233], [8.034, 3.865, 22.413], [8.494, 3.854, 20.244], [0.4, 5.627, 24.426], [8.765, 7.182, 18.366], [2.841, 9.127, 24.373], [1.812, 2.458, 19.573], [0.063, 0.378, 22.618], [2.782, 0.388, 22.422], [5.354, 5.862, 19.216], [6.324, 9.221, 17.435], [1.538, 3.871, 24.008], [8.084, 2.126, 24.381], [3.612, 3.97, 16.424], [0.074, 7.375, 22.608], [3.725, 9.288, 15.853], [8.047, 7.376, 22.408], [8.155, 0.454, 20.273], [9.396, 7.511, 15.312], [8.881, 9.133, 20.742], [0.399, 9.121, 24.424], [0.88, 1.545, 16.801], [0.141, 6.161, 16.187], [5.797, 7.785, 15.892], [6.269, 3.735, 15.951], [2.73, 9.406, 13.205], [6.222, 0.059, 19.932], [0.05, 5.971, 18.478], [4.634, 3.841, 19.055], [6.656, 10.3, 14.718], [9.235, 9.423, 15.801], [10.348, 0.954, 14.792], [5.75, 6.44, 12.892], [8.76, 0.658, 18.355], [7.649, 6.718, 15.22], [8.089, 3.796, 14.926], [6.022, 1.415, 17.338], [3.436, 1.31, 16.276], [1.691, 4.548, 13.624], [1.546, 7.042, 12.19], [3.635, 9.174, 20.692], [2.238, 5.443, 15.437]]}, "run_times": ["melt and quench of 2 cells with the learned potential PET-MAD, 64 runs (163 atoms): 2,127 to 6,183 s each on 4 vCPUs (AMD EPYC, Intel Xeon).", "r²SCAN relaxation in VASP, 128 runs (163 atoms): 764 to 6,133 s each on 16 vCPUs (AMD EPYC, Intel Xeon).", "HSE06 single point in VASP, 4 runs (163 atoms): 1,410 to 1,821 s each on 16 vCPUs (AMD EPYC, Intel Xeon)."]}